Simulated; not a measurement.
{"property": "binding energies and charge levels of a defect pair", "host": "zinc-blende GaAs", "formula": "GaAs", "space_group": "F-43m", "defect": "Be on a site of Ga next to an interstitial H", "symbol": "Be_Ga–H_i", "method": "The defects' values and the gaps are calculated by DFT, and not measured. The main ones are the hybrid HSE06's, with r²SCAN's beside them where those were obtained. The program is the DFT code, a plane-wave PAW code, at 420 eV, with one mean-value k-point in each supercell. In every functional the cell is held at r²SCAN's lattice, and the host's sites and the distances between them are r²SCAN's. At each charge r²SCAN relaxed many starts in the small cell (sites, bonds made or broken, spins and random moves), and the best of those in the main cell. HSE06 then relaxed the best few at the charges that might be stable, with further starts where a carrier might settle on one atom. In the main cell the lowest states' energies add r²SCAN's change from that k-point to a 2×2×2 mesh. Charged cells have Kumagai and Oba's correction (Phys. Rev. B 89, 195205), by our own code, with the static permittivity. Band edges are the perfect crystal's in the same functional, a hybrid's from a coarse mesh plus r²SCAN's change to a fine one, and they aren't shifted to the measured gap. As a check of the size, r²SCAN's lowest structures were relaxed again in the large cell. There is no spin–orbit coupling, dispersion term or vibrational energy. Each run's spin is collinear and fixed. Open shells with no net spin were tried only on dangling bonds in a covalent crystal, or where some moments had turned over by themselves. Holes on separate anions were mostly tried only with parallel spins, so their net spin is undecided.", "known_error": "Against 60 measured levels of pairs, most of them in Si and none a deep one in an oxide, this method's HSE06 missed by 0.09 eV on average and by at most 0.42, so close levels or spins may be in the wrong order, and 14 of the 60 came out metastable or at or beyond a band's edge. Against 18 measured binding energies HSE06 missed by 0.21 eV on average and by at most 0.74, nearly always binding too strongly. Other functionals' values weren't checked against measurements. Levels in wide-gap oxides and nitrides are probably less sure, since they move with the share of exact exchange. The large cell moved about 95% of r²SCAN's levels and bindings by 0.09 eV or less, though it tends to move a layered host's further. Searching 61 defects again, with three times the random moves, found a lower state in HSE06 for 5 of them, by 0.2 to 0.5 eV, and at 7 of 183 stable charges.", "definitions": "The two parts are nearest neighbours of their kinds of site, and an interstitial lies beside its partner or on an atom beside it. A binding energy is the separate parts' energy less the pair's, so it's positive where they attract. At a fixed charge the parts share it in the cheapest way that their counted states allow, which may leave a hole (h⁺) or an electron (e⁻) to the crystal. At a given Fermi level each has its own stable charge, and electrons come and go at that level. A neutral defect is the lowest of its neutral state and its charged ones with their carriers given to the crystal, at the band's edge or self-trapped. Each charge has the lowest sites, shape and spin that were found for it, so a level may join states on unlike sites. Levels are thermodynamic. Stable charges, structures and unlabelled values are HSE06's. A level at or just beyond an edge is of a localised state, and may lie inside the real gap, above all where HSE06's is too narrow. Another functional's values are for the same charges, from its own valence band, and may lie outside its own gap. They're left out where no such state was obtained in it, or its lowest isn't counted. A state isn't counted if a carrier has over 30% of its weight spread on the far half of the atoms, so shallow, hydrogen-like levels are missing, and such a donor or acceptor shows as charged across the gap. Nor is one in which the host breaks down at an extreme charge, by joining its anions with more holes than the parts bring or by further atoms leaving their sites, though most that have a milder charge's shape do count, as do most pairs with v_O at +2. Such states weren't searched in full. A state's energy is its cell's less the perfect cell's, with its electrons exchanged at the valence band's top and no reservoir for its atoms. Its nearest atoms are in Å from its middle. An atom's moment is the spin in its share of the cell, which can be a neighbour's dangling bond's. A small v is a vacancy.", "notes_with_values_in_HSE06_unless_they_name_another_method": [], "band_gap_eV": {"HSE06": 1.35, "r2SCAN": 0.96}, "binding_energies": {"at_fixed_charge": [{"reaction": "Be_Ga(-1) + H_i(+1) → Be_Ga–H_i(0)", "binding_eV": {"HSE06": 0.69, "r2SCAN": 0.67, "r2SCAN_in_the_large_cell": 0.67}}], "by_fermi_level_in_HSE06": [{"fermi_level": "the valence band's top", "reaction": "Be_Ga(-1) + H_i(+1) → Be_Ga–H_i(0)", "binding_eV": {"HSE06": 0.69}}, {"fermi_level": "mid-gap", "reaction": "Be_Ga(-1) + H_i(+1) → Be_Ga–H_i(0)", "binding_eV": {"HSE06": 0.69}}, {"fermi_level": "the conduction band's bottom", "reaction": "Be_Ga(-1) + H_i(-1) → Be_Ga–H_i(0) + 2 e⁻", "binding_eV": {"HSE06": -0.19}}], "between_neutral_defects_in_HSE06": {"binding_eV": {"HSE06": 2.04}, "with_their_carriers_in_the_crystal": ["Be_Ga(-1)", "H_i(+1)"]}}, "stable_charges_in_HSE06": [0], "charge_transition_levels": [], "levels_at_or_just_beyond_an_edge_in_HSE06": [{"transition": "(0/-2)", "above_valence_band_eV": {"HSE06": 1.42, "r2SCAN": 1.2, "r2SCAN_in_the_large_cell": 1.2}, "below_conduction_band_in_HSE06_eV": -0.07}], "parts_alone": {"Be_Ga": {"stable_charges_in_HSE06": [-1], "charge_transition_levels": []}, "H_i": {"stable_charges_in_HSE06": [1, -1], "charge_transition_levels": [{"transition": "(+1/-1)", "above_valence_band_eV": {"HSE06": 0.91, "r2SCAN": 0.7, "r2SCAN_in_the_large_cell": 0.7}, "below_conduction_band_in_HSE06_eV": 0.44}], "levels_of_metastable_charges_between": [{"transition": "(0/-1)", "above_valence_band_eV": {"HSE06": 0.43, "r2SCAN": 0.3, "r2SCAN_in_the_large_cell": 0.31}, "below_conduction_band_in_HSE06_eV": 0.92}]}}, "states": [{"method": "HSE06, with r²SCAN's change to the finer mesh in its energy", "charge": 0, "stable_for_fermi_levels_eV": [0.0, 1.35], "net_spin_μB": 0, "structure": "One Be lies 0.50 Å from a 4-fold site of Ga, with 1 H at 1.74 Å and 3 As at 2.22 Å. One H lies between the sites, with 1 As at 1.52 Å and 1 Be at 1.74 Å. Those two atoms are 1.74 Å apart.", "energy_eV": {"HSE06": 3675.761}, "of_which_Kumagai_Oba_correction_eV": 0, "nearest_atoms": ["Be -0.50 -0.51 -0.50", "H 0.50 0.51 0.50", "As 1.38 1.38 1.38", "As -1.58 -1.58 1.11", "As 1.11 -1.58 -1.58", "As -1.58 1.11 -1.58", "Ga 2.69 2.68 -0.25", "Ga -0.25 2.68 2.69", "Ga 2.69 -0.26 2.69"], "next_state_found": {"method": "HSE06, with r²SCAN's change to the finer mesh in its energy", "higher_by_eV": {"HSE06": 0.3}, "net_spin_μB": 0, "structure": "One H lies between the sites, with 1 As at 1.54 Å and 1 Ga at 1.84 Å. One Be lies on a 4-fold site of Ga, with 4 As at 2.27 to 2.28 Å. Those two atoms are 3.13 Å apart. Of the host's other atoms, these have drawn apart: Ga–As from 2.45 to 3.38 Å."}}, {"method": "HSE06, with r²SCAN's change to the finer mesh in its energy", "charge": -1, "stable_for_fermi_levels_eV": null, "net_spin_μB": 1, "structure": "One H lies between the sites, with 1 Ga at 1.67 Å and 1 As at 1.71 Å. One Be lies on a 4-fold site of Ga, with 4 As at 2.24 to 2.28 Å. Those two atoms are 3.10 Å apart. Of the host's other atoms, these have drawn apart: Ga–As from 2.45 to 3.38 Å. Its largest moments, in μB, are 0.32 on As, 0.14 on H and 0.14 on Ga.", "energy_eV": {"HSE06": 3677.717}, "of_which_Kumagai_Oba_correction_eV": 0.113}, {"method": "HSE06, with r²SCAN's change to the finer mesh in its energy", "charge": -2, "stable_for_fermi_levels_eV": null, "net_spin_μB": 0, "structure": "One Be lies 0.95 Å from a 4-fold site of Ga, with 1 H at 1.43 Å and 3 As at 2.25 Å. One H lies between the sites, with 1 Be at 1.43 Å, 3 Ga at 2.42 Å and 6 As at 2.76 to 2.88 Å. Those two atoms are 1.43 Å apart.", "energy_eV": {"HSE06": 3678.6}, "of_which_Kumagai_Oba_correction_eV": 0.405}], "search": {"charges_tried": [-4, -3, -2, -1, 0, 1, 2], "r2SCAN_relaxations_in_the_small_cell": 274, "r2SCAN_relaxations_in_the_main_cell": 24, "HSE06_relaxations": 8}, "host_crystal": {"lattice": "relaxed in r²SCAN", "primitive_cell_Å": ["2.8335 -2.8335 0.0000", "-2.8335 0.0000 -2.8333", "2.8335 2.8335 0.0000"], "atoms_Å": ["Ga 0.0000 0.0000 0.0000", "As 1.4167 -1.4167 -1.4167"], "static_permittivity_in_r2SCAN_xx_yy_zz": [13.6, 13.6, 13.6], "supercells": {"small": {"atoms": 64, "nearest_image_Å": 11.3}, "main": {"atoms": 216, "nearest_image_Å": 17.0, "matrix": [[3, 6, 3], [3, 0, 3], [3, 0, -3]], "k_point": [0.23, -0.23, -0.25]}, "large": {"atoms": 440, "nearest_image_Å": 23.7}}}, "run_times": ["search of many r²SCAN relaxations, four at a time, in the small cell, 11 runs (64 to 65 atoms): 811 to 2,576 s each on 16 vCPUs (AMD EPYC, Intel Xeon).", "r²SCAN relaxation, in the main cell: 72 s on 32 vCPUs (AMD EPYC).", "r²SCAN relaxation, in the main cell, 24 runs: 7 to 13 s each on one H100.", "HSE06 band edges, in the primitive cell (2 atoms): 15 s on 32 vCPUs (AMD EPYC).", "r²SCAN band edges, in the primitive cell, 2 runs (2 atoms): 6 to 25 s each on 32 vCPUs (AMD EPYC).", "HSE06 relaxation, in the main cell, 9 runs: 16 to 58 s each on one H100.", "r²SCAN single point, in the main cell on 2×2×2 k-points: 273 s on 32 vCPUs (AMD EPYC).", "r²SCAN single point, in the main cell on 2×2×2 k-points, 16 runs: 11 to 21 s each on one H100.", "r²SCAN single point, in the main cell, 7 runs: 5 to 8 s each on one H100.", "r²SCAN relaxation, in the large cell, 3 runs: 14 to 20 s each on one H100."]}